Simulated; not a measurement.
{"material": "amorphous Si₀.₇Sc₀.₃O₁.₈₅ on Si", "family": "amorphous insulators on silicon, germanium and other cubic channels", "design": {"channel": "Si", "host": "Si", "guest": "Sc", "share": 0.3, "nitrogen": 0}, "what": "one periodic stack of amorphous Si₀.₇Sc₀.₃O₁.₈₅ and Si(001), with two interfaces", "formula": "Sc14O101Si120", "method": "A stack is periodic, with two abrupt interfaces on Si(001), and has no native oxide, interlayer, hydrogen or fixed charge. The insulator has just enough extra anions to take the electrons of the faces' cut bonds. The insulator was melted and quenched between the faces by the learned potential PET-MAD, with every mass set to 25 u, under restraints that keep the channel whole, its back bonds free of anions, the anions apart and the film unpolarised. Then r²SCAN relaxed it for up to about eight steps at one k-point, with the channel's inner planes held, and lined up the two sides by the potentials at their atoms. The insulator's edges are medians over 6 cells of the glass alone, which PET-MAD quenched and r²SCAN relaxed. They are from PBE0 with 1/ε∞ of exact exchange, in one snapshot of PET-MAD's zero-point and 300 K vibrations. The channel's edges are HSE06's at r²SCAN's lattice, with the valence edge raised as spin–orbit coupling raises r²SCAN's. The code is our DFT code, but for the channel's lattice and spin–orbit shift and the glass's ε∞, which are VASP's.", "check_against_measurements": {"summary": "This method failed its check, against internal photoemission from one group on 12 channels and photoemission from seven groups on silicon. Between channels, a change in the insulator's conduction edge over the channel's valence edge was 0.68 eV off (root mean square), where 0.5 was allowed and predicting no change gives 0.70. A change of insulator was 0.69 eV off for electrons, against 0.64, and 0.87 for holes, against 0.92. Without silica, both were about twice as far off as predicting no change. Against internal photoemission, the conduction edges of insulators other than silica lay 0.5 eV too low on silicon, on average, and 0.5 eV too high on germanium. Barriers for holes were 0.7 eV too high on average, and Al₂O₃'s and HfO₂'s on silicon 0.9 to 2.3 eV too high. Nine of the alloy channels weren't compared, SiGe among them. The channel's gap, which the barrier for electrons subtracts, is unchecked, as are the density, the permittivity and the bonds.", "properties": {}}, "caveats": ["The potential feels no long-range field, and it sets where the ions near the interface end up, and so the interface's dipole. Melting eight pairs again in r²SCAN moved their mean barriers by up to 0.7 eV, and the standard errors leave that out.", "A stack has a gap if r²SCAN gives it over 0.3 eV at its one k-point. The others are averaged in, and the mean is unsound if they are the majority.", "By our own rule, a cell is partly crystallised if its cations' strongest Bragg peak is over half a perfect crystal's. Glassy ones have 0.15 to 0.4 of it, and some lie between.", "The hybrid's gaps of these glasses can miss those of real films by about 2 eV either way. Silica's is 9.9 eV against a measured 8.9 (Afanas'ev and Stesmans, 2000)."], "against_photoemission": "This very pair wasn't compared. In the check's SiO₂ on Si, the insulator's conduction edge over the channel's valence edge is 0.11 eV below the median of 3 series of measurements (whose values span 0.2 eV), and the barrier for holes is 1.13 eV above the median of 5 series of measurements (whose values span 0.5 eV). This design may miss by another amount.", "this_stack": {"electron_barrier_ev": 1.841, "hole_barrier_ev": 5.297, "r2scan_gap_at_one_k_point_ev": 0.689}, "mean_of_all_stacks": {"electron_barrier_ev": 2.413, "hole_barrier_ev": 4.725, "percent_with_a_gap": 80.0}, "partly_crystallised": false, "strongest_bragg_peak_of_the_cations": 0.211, "mean_atom_of_the_channel_faces": {"bonds_to_insulator_anions": 2.062, "bonds_to_insulator_cations": 0.0, "bonds_along_the_face": 0.0, "share_with_under_four_bonds": 0.062}, "largest_force_left_ev_angstrom": 0.127, "quench_ps": 14.4, "structure_from_learned_potential": {"lattice_angstrom": [[10.88, 0.0, 0.0], [0.0, 10.88, 0.0], [0.0, 0.0, 33.075]], "sites_fractional": [["Si", 0.0195, 0.032, 0.4063], ["Si", 0.2299, 0.2297, 0.4144], ["Si", 0.9646, 0.473, 0.4087], ["Si", 0.2654, 0.7753, 0.4108], ["Si", 0.4862, 0.9665, 0.4128], ["Si", 0.7554, 0.2711, 0.4248], ["Si", 0.5214, 0.5208, 0.4093], ["Si", 0.7271, 0.7213, 0.4001], ["Si", 0.1223, 0.3715, 0.3722], ["Si", 0.3782, 0.1216, 0.3748], ["Si", 0.1249, 0.8798, 0.3691], ["Si", 0.3691, 0.625, 0.3715], ["Si", 0.6269, 0.3658, 0.3718], ["Si", 0.8685, 0.1385, 0.3701], ["Si", 0.6197, 0.8728, 0.3663], ["Si", 0.87, 0.6107, 0.3642], ["Si", 0.9997, 0.2499, 0.3285], ["Si", 0.2538, 0.0028, 0.3294], ["Si", 0.0, 0.7485, 0.3291], ["Si", 0.2467, 0.4977, 0.3304], ["Si", 0.4975, 0.2466, 0.3309], ["Si", 0.752, 0.003, 0.3295], ["Si", 0.4943, 0.7458, 0.3278], ["Si", 0.7413, 0.4892, 0.3265], ["Si", 0.125, 0.125, 0.2878], ["Si", 0.375, 0.375, 0.2878], ["Si", 0.125, 0.625, 0.2878], ["Si", 0.375, 0.875, 0.2878], ["Si", 0.625, 0.125, 0.2878], ["Si", 0.875, 0.375, 0.2878], ["Si", 0.625, 0.625, 0.2878], ["Si", 0.875, 0.875, 0.2878], ["Si", 0.0, 0.0, 0.2467], ["Si", 0.25, 0.25, 0.2467], ["Si", 0.0, 0.5, 0.2467], ["Si", 0.25, 0.75, 0.2467], ["Si", 0.5, 0.0, 0.2467], ["Si", 0.75, 0.25, 0.2467], ["Si", 0.5, 0.5, 0.2467], ["Si", 0.75, 0.75, 0.2467], ["Si", 0.125, 0.375, 0.2056], ["Si", 0.375, 0.125, 0.2056], ["Si", 0.125, 0.875, 0.2056], ["Si", 0.375, 0.625, 0.2056], ["Si", 0.625, 0.375, 0.2056], ["Si", 0.875, 0.125, 0.2056], ["Si", 0.625, 0.875, 0.2056], ["Si", 0.875, 0.625, 0.2056], ["Si", 0.0, 0.25, 0.1645], ["Si", 0.25, 0.0, 0.1645], ["Si", 0.0, 0.75, 0.1645], ["Si", 0.25, 0.5, 0.1645], ["Si", 0.5, 0.25, 0.1645], ["Si", 0.75, 0.0, 0.1645], ["Si", 0.5, 0.75, 0.1645], ["Si", 0.75, 0.5, 0.1645], ["Si", 0.125, 0.125, 0.1233], ["Si", 0.375, 0.375, 0.1233], ["Si", 0.125, 0.625, 0.1233], ["Si", 0.375, 0.875, 0.1233], ["Si", 0.625, 0.125, 0.1233], ["Si", 0.875, 0.375, 0.1233], ["Si", 0.625, 0.625, 0.1233], ["Si", 0.875, 0.875, 0.1233], ["Si", 0.0006, 0.0015, 0.0808], ["Si", 0.2493, 0.2527, 0.0798], ["Si", 0.0052, 0.5017, 0.0799], ["Si", 0.2481, 0.7552, 0.082], ["Si", 0.5007, 0.9949, 0.0818], ["Si", 0.7482, 0.2551, 0.0832], ["Si", 0.5018, 0.4953, 0.0815], ["Si", 0.7556, 0.7493, 0.0805], ["Si", 0.1365, 0.3857, 0.0357], ["Si", 0.3775, 0.1216, 0.0401], ["Si", 0.1224, 0.8744, 0.037], ["Si", 0.3788, 0.6306, 0.044], ["Si", 0.6331, 0.3776, 0.0383], ["Si", 0.88, 0.1398, 0.0432], ["Si", 0.6298, 0.8759, 0.0397], ["Si", 0.8866, 0.6311, 0.0372], ["Si", 0.9793, 0.2854, 0.9994], ["Si", 0.2516, 0.9989, 0.9979], ["Si", 0.0262, 0.7346, 0.9902], ["Si", 0.2485, 0.5417, 0.9954], ["Si", 0.5291, 0.2211, 0.0021], ["Si", 0.7407, 0.0286, 0.0044], ["Si", 0.5317, 0.716, 0.0025], ["Si", 0.7639, 0.5057, 0.9962], ["O", 0.6143, 0.6305, 0.8111], ["Si", 0.5519, 0.8711, 0.7168], ["O", 0.7464, 0.6057, 0.7174], ["Si", 0.0558, 0.48, 0.5383], ["O", 0.2834, 0.9391, 0.5999], ["O", 0.4652, 0.8378, 0.6794], ["O", 0.8774, 0.7727, 0.7928], ["O", 0.3247, 0.266, 0.5594], ["O", 0.9032, 0.4117, 0.6276], ["O", 0.6992, 0.9383, 0.9001], ["Sc", 0.2274, 0.4248, 0.6917], ["O", 0.8657, 0.2517, 0.7889], ["Sc", 0.0275, 0.7208, 0.8395], ["O", 0.5788, 0.5145, 0.6606], ["O", 0.1371, 0.6345, 0.9816], ["O", 0.3062, 0.2966, 0.8213], ["O", 0.7493, 0.3402, 0.5627], ["O", 0.5595, 0.1415, 0.8945], ["Si", 0.2075, 0.6143, 0.7675], ["O", 0.0232, 0.0586, 0.8998], ["O", 0.5854, 0.3991, 0.8184], ["O", 0.1699, 0.037, 0.5339], ["Si", 0.5667, 0.7673, 0.802], ["Si", 0.0504, 0.4339, 0.8642], ["O", 0.1254, 0.5934, 0.5127], ["Sc", 0.2623, 0.4677, 0.4812], ["Si", 0.8292, 0.1118, 0.7795], ["Si", 0.5003, 0.2096, 0.6606], ["O", 0.4176, 0.3351, 0.8883], ["O", 0.5483, 0.7711, 0.7536], ["O", 0.3219, 0.5422, 0.6567], ["O", 0.4628, 0.2599, 0.9595], ["O", 0.5625, 0.0011, 0.4535], ["O", 0.4098, 0.3339, 0.6659], ["O", 0.656, 0.3294, 0.4578], ["O", 0.2003, 0.7134, 0.452], ["Si", 0.126, 0.806, 0.7036], ["O", 0.1257, 0.1252, 0.4252], ["O", 0.8475, 0.0167, 0.8162], ["Si", 0.3223, 0.7306, 0.8451], ["O", 0.9686, 0.9645, 0.4466], ["O", 0.1147, 0.2703, 0.6956], ["O", 0.9513, 0.4341, 0.7406], ["O", 0.8092, 0.78, 0.4356], ["O", 0.6253, 0.6259, 0.419], ["O", 0.0935, 0.4867, 0.5853], ["O", 0.4672, 0.4443, 0.5967], ["Sc", 0.8944, 0.9268, 0.919], ["O", 0.4418, 0.7982, 0.8263], ["O", 0.6288, 0.117, 0.9863], ["O", 0.074, 0.0688, 0.6054], ["O", 0.439, 0.9359, 0.8982], ["Si", 0.4099, 0.3858, 0.5555], ["O", 0.1389, 0.7756, 0.6547], ["O", 0.6865, 0.1151, 0.7664], ["O", 0.9758, 0.7698, 0.4887], ["O", 0.0303, 0.3964, 0.8168], ["O", 0.7725, 0.5335, 0.9465], ["Si", 0.3205, 0.1586, 0.7996], ["O", 0.6359, 0.6123, 0.9984], ["O", 0.9796, 0.7927, 0.7148], ["O", 0.202, 0.8193, 0.8528], ["O", 0.4744, 0.4811, 0.4571], ["Si", 0.4214, 0.623, 0.9287], ["O", 0.2722, 0.2852, 0.4592], ["O", 0.4514, 0.2022, 0.7737], ["O", 0.649, 0.3477, 0.9162], ["O", 0.2157, 0.1389, 0.7668], ["O", 0.0254, 0.558, 0.445], ["Si", 0.5239, 0.2716, 0.9152], ["Sc", 0.7132, 0.4156, 0.6229], ["Sc", 0.688, 0.1717, 0.5725], ["O", 0.2087, 0.1999, 0.8932], ["O", 0.8293, 0.0821, 0.5926], ["Sc", 0.1032, 0.1117, 0.7234], ["O", 0.4611, 0.7368, 0.9582], ["O", 0.7755, 0.9355, 0.4924], ["O", 0.9212, 0.1128, 0.6681], ["Si", 0.0265, 0.7908, 0.6218], ["Si", 0.4415, 0.4697, 0.6448], ["O", 0.7609, 0.1355, 0.4481], ["Si", 0.8798, 0.8655, 0.4672], ["Si", 0.1583, 0.9724, 0.5778], ["O", 0.4124, 0.0965, 0.6532], ["O", 0.2505, 0.9967, 0.9503], ["O", 0.52, 0.3452, 0.5243], ["O", 0.9281, 0.899, 0.638], ["Si", 0.06, 0.1972, 0.9114], ["O", 0.3506, 0.6659, 0.8879], ["O", 0.911, 0.4965, 0.5306], ["O", 0.0744, 0.8435, 0.5788], ["O", 0.6676, 0.8642, 0.8188], ["O", 0.9954, 0.3159, 0.8893], ["Si", 0.6843, 0.5063, 0.8242], ["Sc", 0.2148, 0.2025, 0.5187], ["O", 0.9229, 0.0635, 0.7438], ["O", 0.6814, 0.5145, 0.5072], ["Si", 0.6819, 0.0489, 0.4798], ["Sc", 0.3325, 0.9389, 0.6566], ["Si", 0.0723, 0.6691, 0.474], ["O", 0.8096, 0.4938, 0.7957], ["O", 0.007, 0.5728, 0.87], ["Sc", 0.4507, 0.4043, 0.7808], ["O", 0.8745, 0.3675, 0.4282], ["O", 0.29, 0.6315, 0.8087], ["Sc", 0.8624, 0.943, 0.6989], ["Sc", 0.8945, 0.642, 0.7497], ["O", 0.3274, 0.061, 0.8349], ["O", 0.2649, 0.4868, 0.7488], ["O", 0.5545, 0.452, 0.7366], ["O", 0.8749, 0.3855, 0.9899], ["Si", 0.7689, 0.4825, 0.5463], ["Si", 0.5698, 0.9962, 0.8992], ["O", 0.734, 0.5581, 0.5858], ["O", 0.8947, 0.8325, 0.8635], ["O", 0.5459, 0.5604, 0.9127], ["O", 0.6005, 0.2408, 0.6247], ["O", 0.1177, 0.3653, 0.5143], ["Si", 0.5539, 0.1258, 0.7455], ["O", 0.0702, 0.4955, 0.6686], ["O", 0.9865, 0.7949, 0.948], ["O", 0.1979, 0.4332, 0.8738], ["O", 0.8269, 0.9834, 0.9689], ["O", 0.7505, 0.3845, 0.6864], ["O", 0.6363, 0.1073, 0.5209], ["O", 0.3338, 0.5274, 0.954], ["O", 0.0663, 0.6296, 0.7829], ["Si", 0.6782, 0.4936, 0.9126], ["Si", 0.9171, 0.3898, 0.786], ["O", 0.3413, 0.4929, 0.5301], ["Sc", 0.9414, 0.3447, 0.6858], ["Si", 0.6599, 0.4918, 0.705], ["Si", 0.8155, 0.8721, 0.8238], ["O", 0.492, 0.9942, 0.739], ["O", 0.1742, 0.9493, 0.7017], ["Si", 0.0083, 0.5179, 0.6246], ["Si", 0.2834, 0.3143, 0.8706], ["Sc", 0.2651, 0.9899, 0.8869], ["O", 0.0466, 0.2226, 0.9593], ["O", 0.7399, 0.5176, 0.8689], ["O", 0.9612, 0.6585, 0.6186], ["O", 0.6941, 0.9033, 0.705], ["O", 0.2144, 0.7198, 0.7313], ["O", 0.5726, 0.1971, 0.7034], ["Si", 0.9367, 0.0517, 0.6234], ["O", 0.375, 0.8691, 0.4253], ["Si", 0.5845, 0.4186, 0.4876]]}, "structure_after_r2scan": {"lattice_angstrom": [[10.88, 0.0, 0.0], [0.0, 10.88, 0.0], [0.0, 0.0, 33.075]], "sites_fractional": [["Si", 0.0213, 0.033, 0.4079], ["Si", 0.2283, 0.231, 0.4136], ["Si", 0.9638, 0.4716, 0.4095], ["Si", 0.266, 0.7747, 0.4121], ["Si", 0.4841, 0.9651, 0.4136], ["Si", 0.7558, 0.2699, 0.4233], ["Si", 0.5204, 0.5241, 0.4098], ["Si", 0.7258, 0.7208, 0.4013], ["Si", 0.1208, 0.3725, 0.3719], ["Si", 0.378, 0.1216, 0.3753], ["Si", 0.1242, 0.8795, 0.3708], ["Si", 0.3682, 0.6265, 0.3721], ["Si", 0.6241, 0.368, 0.373], ["Si", 0.8684, 0.1401, 0.3724], ["Si", 0.6199, 0.8735, 0.3673], ["Si", 0.8695, 0.6113, 0.3653], ["Si", 0.9978, 0.2481, 0.3286], ["Si", 0.2531, 0.0015, 0.3298], ["Si", 0.9999, 0.7483, 0.3296], ["Si", 0.2469, 0.4983, 0.3303], ["Si", 0.4979, 0.2474, 0.3309], ["Si", 0.7533, 0.0041, 0.33], ["Si", 0.4953, 0.7467, 0.328], ["Si", 0.7412, 0.4891, 0.3271], ["Si", 0.125, 0.125, 0.2878], ["Si", 0.375, 0.375, 0.2878], ["Si", 0.125, 0.625, 0.2878], ["Si", 0.375, 0.875, 0.2878], ["Si", 0.625, 0.125, 0.2878], ["Si", 0.875, 0.375, 0.2878], ["Si", 0.625, 0.625, 0.2878], ["Si", 0.875, 0.875, 0.2878], ["Si", 0.0, 0.0, 0.2467], ["Si", 0.25, 0.25, 0.2467], ["Si", 0.0, 0.5, 0.2467], ["Si", 0.25, 0.75, 0.2467], ["Si", 0.5, 0.0, 0.2467], ["Si", 0.75, 0.25, 0.2467], ["Si", 0.5, 0.5, 0.2467], ["Si", 0.75, 0.75, 0.2467], ["Si", 0.125, 0.375, 0.2056], ["Si", 0.375, 0.125, 0.2056], ["Si", 0.125, 0.875, 0.2056], ["Si", 0.375, 0.625, 0.2056], ["Si", 0.625, 0.375, 0.2056], ["Si", 0.875, 0.125, 0.2056], ["Si", 0.625, 0.875, 0.2056], ["Si", 0.875, 0.625, 0.2056], ["Si", 0.0, 0.25, 0.1645], ["Si", 0.25, 0.0, 0.1645], ["Si", 0.0, 0.75, 0.1645], ["Si", 0.25, 0.5, 0.1645], ["Si", 0.5, 0.25, 0.1645], ["Si", 0.75, 0.0, 0.1645], ["Si", 0.5, 0.75, 0.1645], ["Si", 0.75, 0.5, 0.1645], ["Si", 0.125, 0.125, 0.1233], ["Si", 0.375, 0.375, 0.1233], ["Si", 0.125, 0.625, 0.1233], ["Si", 0.375, 0.875, 0.1233], ["Si", 0.625, 0.125, 0.1233], ["Si", 0.875, 0.375, 0.1233], ["Si", 0.625, 0.625, 0.1233], ["Si", 0.875, 0.875, 0.1233], ["Si", 0.9985, 0.0029, 0.0821], ["Si", 0.2464, 0.254, 0.0808], ["Si", 0.0029, 0.5024, 0.0806], ["Si", 0.2466, 0.7565, 0.0826], ["Si", 0.4997, 0.9949, 0.0818], ["Si", 0.7466, 0.2556, 0.084], ["Si", 0.4986, 0.4981, 0.0824], ["Si", 0.7515, 0.751, 0.0807], ["Si", 0.1322, 0.384, 0.0368], ["Si", 0.3722, 0.1228, 0.0414], ["Si", 0.1164, 0.8744, 0.0385], ["Si", 0.3739, 0.6306, 0.0445], ["Si", 0.6279, 0.379, 0.0403], ["Si", 0.8772, 0.1379, 0.0447], ["Si", 0.6264, 0.8759, 0.0386], ["Si", 0.8783, 0.6276, 0.0388], ["Si", 0.9747, 0.2818, 0.0019], ["Si", 0.2433, 0.0012, 0.9998], ["Si", 0.0149, 0.734, 0.9947], ["Si", 0.237, 0.5425, 0.9985], ["Si", 0.5214, 0.2266, 0.0049], ["Si", 0.7353, 0.0344, 0.0058], ["Si", 0.5265, 0.7133, 0.003], ["Si", 0.7573, 0.4995, 0.9982], ["O", 0.6099, 0.6347, 0.8125], ["Si", 0.5364, 0.8674, 0.7179], ["O", 0.7289, 0.6039, 0.7194], ["Si", 0.0491, 0.4766, 0.5379], ["O", 0.2782, 0.9386, 0.5992], ["O", 0.4485, 0.8331, 0.6809], ["O", 0.8633, 0.7738, 0.7931], ["O", 0.3139, 0.2627, 0.5563], ["O", 0.8929, 0.411, 0.6297], ["O", 0.673, 0.9117, 0.9053], ["Sc", 0.2163, 0.4204, 0.6922], ["O", 0.8663, 0.2455, 0.7797], ["Sc", 0.0131, 0.7166, 0.842], ["O", 0.5652, 0.5076, 0.6614], ["O", 0.1257, 0.635, 0.9848], ["O", 0.2844, 0.2893, 0.8213], ["O", 0.74, 0.3379, 0.5648], ["O", 0.5406, 0.121, 0.9012], ["Si", 0.1933, 0.6108, 0.769], ["O", 0.0096, 0.0503, 0.9018], ["O", 0.5552, 0.4063, 0.8206], ["O", 0.1608, 0.0388, 0.5337], ["Si", 0.5544, 0.7678, 0.8029], ["Si", 0.0342, 0.4274, 0.8664], ["O", 0.1171, 0.5939, 0.515], ["Sc", 0.2574, 0.4728, 0.4783], ["Si", 0.8149, 0.106, 0.7781], ["Si", 0.4859, 0.2061, 0.6613], ["O", 0.4021, 0.314, 0.8884], ["O", 0.5319, 0.7685, 0.7548], ["O", 0.3115, 0.5397, 0.6582], ["O", 0.4573, 0.2675, 0.9619], ["O", 0.5604, 0.0, 0.4545], ["O", 0.395, 0.3302, 0.666], ["O", 0.6569, 0.3314, 0.4584], ["O", 0.2021, 0.7086, 0.4538], ["Si", 0.1136, 0.7986, 0.703], ["O", 0.1257, 0.1275, 0.4284], ["O", 0.8327, 0.0204, 0.8174], ["Si", 0.3122, 0.7238, 0.8465], ["O", 0.9676, 0.9673, 0.4483], ["O", 0.0944, 0.2717, 0.6987], ["O", 0.9401, 0.4489, 0.7428], ["O", 0.8073, 0.7808, 0.4369], ["O", 0.625, 0.6268, 0.4219], ["O", 0.0871, 0.4749, 0.5856], ["O", 0.4515, 0.4384, 0.5964], ["Sc", 0.8763, 0.9177, 0.9218], ["O", 0.4296, 0.7953, 0.8277], ["O", 0.6217, 0.1235, 0.9902], ["O", 0.0682, 0.0621, 0.6066], ["O", 0.4127, 0.9214, 0.8992], ["Si", 0.3992, 0.383, 0.5533], ["O", 0.1301, 0.7713, 0.6542], ["O", 0.6698, 0.1186, 0.7686], ["O", 0.9746, 0.7703, 0.4894], ["O", 0.0085, 0.3903, 0.8191], ["O", 0.7579, 0.5146, 0.9477], ["Si", 0.2997, 0.1513, 0.7994], ["O", 0.6326, 0.6123, 0.9993], ["O", 0.9671, 0.7812, 0.7139], ["O", 0.1883, 0.8073, 0.8548], ["O", 0.4705, 0.4821, 0.4574], ["Si", 0.4092, 0.6133, 0.9303], ["O", 0.2706, 0.2909, 0.4585], ["O", 0.4324, 0.1974, 0.7746], ["O", 0.639, 0.3299, 0.9122], ["O", 0.1965, 0.1306, 0.766], ["O", 0.0273, 0.5538, 0.4468], ["Si", 0.5107, 0.259, 0.9166], ["Sc", 0.7022, 0.412, 0.6239], ["Sc", 0.6775, 0.1688, 0.5729], ["O", 0.1909, 0.1925, 0.8941], ["O", 0.8202, 0.0863, 0.5969], ["Sc", 0.0802, 0.1051, 0.7222], ["O", 0.454, 0.7286, 0.9585], ["O", 0.7749, 0.9364, 0.4939], ["O", 0.9222, 0.0944, 0.6708], ["Si", 0.0206, 0.786, 0.6197], ["Si", 0.4282, 0.4656, 0.6441], ["O", 0.7585, 0.1383, 0.4506], ["Si", 0.8786, 0.8669, 0.4679], ["Si", 0.1529, 0.9714, 0.5767], ["O", 0.3969, 0.0926, 0.6561], ["O", 0.2375, 0.9992, 0.9521], ["O", 0.5139, 0.3448, 0.5241], ["O", 0.9193, 0.8903, 0.6362], ["Si", 0.044, 0.1898, 0.9134], ["O", 0.3454, 0.6542, 0.8878], ["O", 0.903, 0.494, 0.5338], ["O", 0.0715, 0.8405, 0.5778], ["O", 0.6539, 0.8683, 0.8188], ["O", 0.9796, 0.3099, 0.8917], ["Si", 0.6643, 0.5042, 0.8258], ["Sc", 0.2051, 0.2021, 0.5142], ["O", 0.9033, 0.0414, 0.7442], ["O", 0.6731, 0.514, 0.5091], ["Si", 0.6802, 0.0482, 0.4802], ["Sc", 0.3187, 0.9333, 0.6562], ["Si", 0.0705, 0.6686, 0.4749], ["O", 0.7863, 0.4786, 0.7969], ["O", 0.9922, 0.5672, 0.8721], ["Sc", 0.4269, 0.4017, 0.7813], ["O", 0.8737, 0.3694, 0.4304], ["O", 0.2825, 0.6259, 0.8088], ["Sc", 0.8488, 0.9286, 0.6976], ["Sc", 0.8802, 0.6417, 0.7507], ["O", 0.3059, 0.055, 0.8352], ["O", 0.2468, 0.4816, 0.75], ["O", 0.5371, 0.4489, 0.7379], ["O", 0.8699, 0.3812, 0.9924], ["Si", 0.7594, 0.4801, 0.5475], ["Si", 0.5461, 0.9752, 0.9026], ["O", 0.7223, 0.553, 0.5878], ["O", 0.8797, 0.8333, 0.8639], ["O", 0.5285, 0.5367, 0.9172], ["O", 0.5877, 0.236, 0.6261], ["O", 0.1085, 0.3634, 0.5132], ["Si", 0.5377, 0.1243, 0.7466], ["O", 0.0614, 0.4957, 0.6688], ["O", 0.966, 0.7913, 0.9527], ["O", 0.1827, 0.4249, 0.8747], ["O", 0.8165, 0.0044, 0.967], ["O", 0.7386, 0.3841, 0.6889], ["O", 0.6318, 0.1037, 0.522], ["O", 0.3157, 0.5248, 0.9558], ["O", 0.0543, 0.6294, 0.786], ["Si", 0.6635, 0.4773, 0.9137], ["Si", 0.9022, 0.388, 0.786], ["O", 0.3313, 0.4914, 0.5288], ["Sc", 0.93, 0.3572, 0.6885], ["Si", 0.6433, 0.4892, 0.7065], ["Si", 0.8022, 0.874, 0.8241], ["O", 0.4795, 0.9912, 0.7402], ["O", 0.1592, 0.9423, 0.7026], ["Si", 0.0013, 0.5126, 0.6238], ["Si", 0.2667, 0.3045, 0.871], ["Sc", 0.243, 0.9864, 0.8888], ["O", 0.0378, 0.2165, 0.9613], ["O", 0.7214, 0.5138, 0.8703], ["O", 0.956, 0.6533, 0.6169], ["O", 0.6789, 0.8978, 0.7058], ["O", 0.1991, 0.7127, 0.7317], ["O", 0.5567, 0.1963, 0.7047], ["Si", 0.9316, 0.0447, 0.6244], ["O", 0.3734, 0.8692, 0.4283], ["Si", 0.5804, 0.4175, 0.4871]]}, "definitions": "The barrier for holes is the channel's valence edge less the insulator's, and that for electrons is the insulator's conduction edge less the channel's. By our own rule, the glass's valence edge passes over one filled level for every 20 anions, which in oxides usually puts it 0.2 to 0.7 eV under the highest, and with nitrogen can put it further. Its conduction edge passes over up to as many empty levels that are spread over fewer than ten atoms.", "run_times": ["r²SCAN and HSE06 on the channel's crystal in our DFT code (8 atoms): 26 s on 16 vCPUs (Intel Xeon).", "melt, quench and vibrations of the glass with PET-MAD, 6 runs (114 atoms): 978 to 2,525 s each on 4 vCPUs (AMD EPYC, Intel Xeon).", "r²SCAN relaxation of the glass in our DFT code, 6 runs (114 atoms): 125 to 663 s each on 16 vCPUs (AMD EPYC, Intel Xeon).", "levels of the glass in our DFT code, once with HSE06 and twice with dielectric-dependent PBE0, 6 runs (114 atoms): 268 to 544 s each on 16 vCPUs (AMD EPYC, Intel Xeon).", "melt and quench of the insulator on the channel with PET-MAD, 10 runs (235 atoms): 844 to 1,925 s each on 16 vCPUs (AMD EPYC, Intel Xeon).", "r²SCAN relaxation of the stack in our DFT code, 10 runs (235 atoms): 101 to 236 s each on 16 vCPUs (AMD EPYC, Intel Xeon)."]}